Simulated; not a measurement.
{"formula": "TaIrSi", "space_group": "Pnma", "property": "Seebeck coefficient against doping and temperature", "of": {"carriers": "electrons"}, "method": {"name": "Boltzmann equation at a constant relaxation time, on r²SCAN's bands with spin–orbit coupling", "program": "The DFT code and BoltzTraP2 26.3.1", "known_error": "In our tests on six undoped semimetals at 300 K, it had the wrong sign in four, and missed the measured coefficients by 9 to 177 μV/K. In later tests with the DFT code on ScAs and WSi₂, whose bands overlap by over 1 eV, it had the right signs, and missed their small coefficients by up to 7 μV/K. Our only test on a doped crystal whose bands overlap by over 0.1 eV in r²SCAN was Cu₃SbSe₄, which is really a semiconductor, and there it missed measured coefficients by up to 340 μV/K."}, "notes": ["BoltzTraP2 interpolated the bands from 764 k-points that symmetry leaves distinct, and misses further points near the edges by about 2 meV.", "Each mass is that of one parabolic band with as many electrons and the same conductivity or Seebeck coefficient. Those are of the electrons alone, and count the undoped crystal's own among them.", "The values without an axis are for grains of all orientations side by side.", "While one sign of carrier conducts, the coefficient depends on how the relaxation time changes with energy, and not on its length. The second set of values has scattering in proportion to the density of states, which in doped crystals missed measurements by more, nearly always falling short, and sometimes had the wrong sign. Among undoped semimetals it had the measured sign in CoSi, NbP, NbAs, TaAs and ScAs, but on r²SCAN's bands not in Fe₂VAl.", "Doping only moves the Fermi level in the static crystal's bands, which is crude at 10²¹ per cm³. Phonon drag and polarons are left out, and whether the crystal can be so doped or so heated isn't calculated."], "caution": "Some of these results are doubtful; see the notes after them.", "values": {"net_doping_per_cm3": [1e+18, 1e+19, 1e+20, 1e+21], "seebeck_coefficient_microvolt_per_K": {"300 K": [0, 0, 0, -3], "600 K": [-2, -2, -3, -7], "900 K": [-5, -5, -6, -12]}, "seebeck_coefficient_with_scattering_by_density_of_states_microvolt_per_K": {"300 K": [-3, -3, -2, -3], "600 K": [-8, -8, -8, -1], "900 K": [-9, -9, -8, 1]}, "seebeck_coefficient_by_axis_microvolt_per_K": {"a": {"300 K": [1, 1, 1, 4], "600 K": [-1, -1, 0, 2], "900 K": [-4, -4, -4, -4]}, "b": {"300 K": [-4, -4, -4, -10], "600 K": [-8, -8, -9, -18], "900 K": [-10, -11, -12, -21]}, "c": {"300 K": [6, 6, 6, 4], "600 K": [7, 7, 7, 3], "900 K": [5, 5, 5, -4]}}, "conductivity_over_relaxation_time_1e18_per_ohm_m_s": {"300 K": [59, 59, 59, 60], "600 K": [60, 60, 60, 61], "900 K": [61, 61, 61, 63]}, "conductivity_over_relaxation_time_by_axis_1e18_per_ohm_m_s": {"a": {"300 K": [61, 61, 61, 58], "600 K": [59, 59, 59, 59], "900 K": [59, 59, 59, 59]}, "b": {"300 K": [78, 78, 78, 84], "600 K": [80, 81, 81, 87], "900 K": [85, 85, 85, 90]}, "c": {"300 K": [39, 39, 39, 37], "600 K": [39, 39, 39, 38], "900 K": [40, 40, 40, 39]}}, "undoped_seebeck_coefficient_microvolt_per_K": {"300 K": 0, "600 K": -2, "900 K": -5}, "undoped_seebeck_coefficient_with_scattering_by_density_of_states_microvolt_per_K": {"300 K": -3, "600 K": -8, "900 K": -9}, "undoped_seebeck_coefficient_by_axis_microvolt_per_K": {"a": {"300 K": 1, "600 K": -1, "900 K": -4}, "b": {"300 K": -4, "600 K": -8, "900 K": -10}, "c": {"300 K": 6, "600 K": 7, "900 K": 5}}, "undoped_conductivity_over_relaxation_time_1e18_per_ohm_m_s": {"300 K": 59, "600 K": 60, "900 K": 61}, "undoped_conductivity_over_relaxation_time_by_axis_1e18_per_ohm_m_s": {"a": {"300 K": 61, "600 K": 59, "900 K": 59}, "b": {"300 K": 78, "600 K": 80, "900 K": 85}, "c": {"300 K": 39, "600 K": 39, "900 K": 40}}, "undoped_carriers_of_each_sign_per_cm3": {"300 K": 6.8e+20, "600 K": 7.8e+20, "900 K": 9.7e+20}, "fermi_level_above_the_conduction_band_bottom_eV": {"300 K": [0.22, 0.22, 0.23, 0.3], "600 K": [0.22, 0.22, 0.23, 0.3], "900 K": [0.22, 0.22, 0.23, 0.3]}, "conductivity_mass_in_electron_masses": {"300 K": [0.54, 0.54, 0.56, 0.72], "600 K": [0.63, 0.63, 0.64, 0.8], "900 K": [0.76, 0.76, 0.78, 0.93]}, "seebeck_mass_in_electron_masses": {"300 K": [0.93, 0.93, 0.93, 0.91], "600 K": [0.96, 0.96, 0.96, 0.94], "900 K": [1.0, 1.0, 1.0, 1.0]}, "highest_power_factor_over_relaxation_time_1e10_W_per_m_K2_s": {"300 K": 0.046, "600 K": 0.33, "900 K": 0.91}, "doping_at_that_power_factor_per_cm3": {"300 K": 1e+21, "600 K": 1e+21, "900 K": 1e+21}, "seebeck_coefficient_at_that_power_factor_microvolt_per_K": {"300 K": -3, "600 K": -7, "900 K": -12}, "overlap_of_these_bands_eV": 0.42}, "structure": {"cell": {"a": 6.401, "b": 3.78, "c": 7.275}, "sites": [["Ta", "4c", 0.024, 0.25, 0.1714], ["Ir", "4c", 0.145, 0.25, 0.5654], ["Si", "4c", 0.2686, 0.25, 0.8758]], "relaxed_in": "r²SCAN", "starting_structure": "a measured one from the Crystallography Open Database"}, "ground_state": {"method": "r²SCAN", "program": "dft", "energy_above_hull_meV_per_atom": 0, "magnetic_order": "none"}, "notes_on_the_results": {"notes": ["The undoped crystal's own electrons and holes change the coefficient by 10 μV/K or more up to 10²¹ per cm³ at 300 K, up to 10²¹ at 600 K and up to 10²¹ at 900 K, and the second set's often at heavier doping and lower temperature too. Those values hang on the overlap, and on giving electrons and holes the same relaxation time. HSE06 gives these bands no gap.", "The bands have an overlap of 0.42 eV, against an overlap of 0.54 eV without spin–orbit coupling. A narrow gap or an overlap can change much with the method, and these results with it.", "Within 0.3 eV of their bottom, the conduction bands have minima at a point near k = (0.32, 0, 0.46) (2 valleys). Here k is in the reciprocal axes of the conventional cell. Valleys with a barrier of under 15 meV between them count as one.", "If the real crystal has a gap, even HSE06 may leave it too narrow or closed, since the structure was relaxed without one, which can move the bonds that set it.", "The undoped values hang on the overlap, and the coefficient above all on the assumption that electrons and holes have the same relaxation time.", "The highest power factor is sought among the dopings of 10¹⁷ to 10²¹ per cm³ that give the coefficient the carriers' own sign, and leave the Fermi level within 0.5 eV of the overlap. At 300, 600 and 900 K it is still rising at one of those limits. At 300, 600 and 900 K its coefficient is under 100 μV/K in size, so the carriers' own conduction of heat would leave a poor thermoelectric."]}, "run_times": {"this_property": ["r²SCAN+SOC single point with band energies, 4 runs (12 atoms, 320 k-points): from 31 s (bands at 52 k-points) to 68 s (bands at 231 k-points) on 16 vCPUs (AMD EPYC), summing to 3.7 min.", "BoltzTraP2, band interpolation and Boltzmann transport (12 atoms, 11 bands, 764 irreducible k-points): 21 s on 4 vCPUs (Intel Xeon).", "BoltzTraP2, band interpolation and search for valleys (12 atoms, 11 bands, 764 irreducible k-points): 18 s on 4 vCPUs (Intel Xeon).", "Together these used 62 vCPU-minutes."]}}